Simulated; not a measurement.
{"formula": "As2S3", "space_group": "P-1", "property": "point defect", "of": {"defect": "interstitial As"}, "method": {"name": "r²SCAN+rVV10 supercell at one k-point, searched from several starting structures in PBEsol, corrected for its size, and set against HSE06's band edges", "program": "VASP 6.6.1, with our DFT code for the band edges and the permittivity, and pydefect 0.10.1 for the correction", "known_error": "This sort of defect wasn't checked systematically, but donors' levels deeper than 0.1 eV were 0.4 eV from measured ones on average, and anion vacancies' 0.6 eV; formation energies were 0.5 eV off for Schottky and Frenkel pairs, nearly all in halides, and a like calculation of neutral oxygen vacancies was 0.8 eV off."}, "notes": ["Charges from +3 to −1 were calculated, in a supercell of 60 atoms whose images lie 10.5 Å apart. There, at one mean-value k-point, away from Γ, VASP relaxed 22 defect structures with PBEsol, and then, with r²SCAN+rVV10, the best at each charge that the defect held. A relaxation stops, often at its first step in the second functional, once it is predicted to gain under 4 meV more in the first or 8 meV in the second, and that gain is counted. One that runs out of steps may have up to 50 meV left. The size correction (after Kumagai and Oba) uses a static permittivity of 5.6 to 9.5 by axis.", "Each charge's spin was chosen in PBEsol, at a k-point that splits degenerate levels, so a higher one may be the true one. Only its likeliest places were calculated, so a lower one may have been missed. Only the nearest neighbours are listed, so longer bonds may be left out.", "The remaining notes are on the crystal's structure and ground state.", "A real form can lie above another if it is made at high pressure or temperature. DFT can also misrank two forms, as r²SCAN puts rutile above anatase, and hcp Co above bcc.", "The gap in r²SCAN+rVV10 is typically 20 to 30% too narrow, by our tests."], "caution": "Some of these results are doubtful; see the notes after them.", "structure": {"cell": {"a": 5.759, "b": 8.807, "c": 10.266, "alpha": 77.9, "beta": 76.19, "gamma": 89.85}, "sites": [["As", "2i", 0.0648, 0.1369, 0.3318], ["As", "2i", 0.1881, 0.8271, 0.1626], ["As", "2i", 0.3766, 0.6764, 0.8339], ["As", "2i", 0.3911, 0.3616, 0.6723], ["S", "2i", 0.0543, 0.2759, 0.6262], ["S", "2i", 0.0985, 0.0804, 0.1213], ["S", "2i", 0.2475, 0.4236, 0.881], ["S", "2i", 0.2427, 0.3802, 0.2523], ["S", "2i", 0.311, 0.7761, 0.6228], ["S", "2i", 0.4986, 0.1182, 0.7556]], "relaxed_in": "r²SCAN+rVV10", "starting_structure": "a measured one from the Crystallography Open Database"}, "values": {"stable_charges": null, "transition_levels": null, "formation_energy_with_fermi_level_at_valence_band_top_eV": null, "formation_energy_with_fermi_level_in_mid_gap_eV": null}, "ground_state": {"method": "r²SCAN+rVV10", "program": "our DFT code", "energy_above_hull_meV_per_atom": 6, "magnetic_order": "none"}, "notes_on_the_results": {"notes": ["The band edges are HSE06's, by our DFT code, 2.6 eV apart. Aligned by the mean electrostatic potential, HSE06's valence-band top lies 0.31 eV below r²SCAN+rVV10's, and its conduction-band bottom 0.30 eV above r²SCAN+rVV10's, whose gap is 2.03 eV with the supercell's settings. Unless it is said below, a deep level stays put while those edges move, so its depth changes by that edge's shift.", "The defect's levels aren't settled, since at a charge of +2 the whole cell rearranged. Started from the same rearrangement, the perfect supercell gains nothing that matters in PBEsol, so the rearrangement is the defect's own, and reaches too far for this cell.", "The study goes on without counting those runs of the defect, so none of the numbers below is settled. As the Fermi level rises through the gap, the defect's charge goes from +1 to 0, then −1. (+1/0) lies 1.03 eV above the valence-band top and 1.61 eV below the conduction-band bottom. (0/−1) lies 1.50 eV above the valence-band top and 1.14 eV below the conduction-band bottom.", "At a charge of +1, it has 2 S at 2.23 to 2.43 Å and 1 As at 2.48 Å, and one As atom has moved 1.0 Å away from it. At a charge of 0, with one unpaired electron and 59% of the atoms' spin on one As, it has 1 S at 2.23 Å and 1 As at 2.47 Å, and one S atom has moved 0.9 Å away from it. At a charge of −1, it has 1 S at 2.27 Å and 2 As at 2.54 Å, and one S atom has moved 1.3 Å away from it.", "Formation energy, not settled: 1.65 eV with the Fermi level in mid-gap (0.62 eV at the valence-band top and 0.52 eV at the conduction-band bottom), under the conditions of growth that favour the defect most, with a chemical potential, counted from the element at 0 K, of −0.14 eV for As, in equilibrium with solid As₄S₄ from the Materials Project. Under the conditions that favour it least, it costs 0.27 eV more.", "At a charge of −1 the defect can capture a hole from the valence-band top, which frees 1.50 eV. Its luminescence isn't settled, since its levels aren't, so these numbers are only for information. The atoms then move, by 12.6 amu^½ Å in mass-weighted distance, and give 0.64 eV to phonons, so the emission peaks at 0.86 eV. Of that relaxation, 0.05 eV is the correction for the cell's size, mostly for the ions' polarisation beyond it. The motion and its forces are only those within the cell. By the forces that set off that motion, the phonons' mean energy is 16 meV, and so the Huang–Rhys factor is 41. That makes the band 0.24 eV wide at half its height in the cold, and 0.44 eV at 300 K. The two states' parabolas cross 0.29 eV up, which is the classical barrier to capture without light. Any error in HSE06's gap passes into these energies.", "At a charge of +3, +2, +1 and −1 at least one starting structure didn't settle, or rearranged the whole cell, and is left out.", "These further numbers aren't settled. A state at a charge of +2 isn't counted, since the whole cell rearranged. If it is counted, then by r²SCAN+rVV10's own states, at +3, +2, +1, 0 and −1, without the trapped one, the uncounted state at a charge of +2 misses being stable by 0.13 eV.", "The test by which the rearrangement is called the defect's own counts from a perfect supercell that had already rearranged with no defect. By PBEsol, that cell's atoms had moved by 0.23 Å in the root mean square, and it had fallen by 0.14 eV (2 meV per atom). So at the search's rough settings the crystal itself isn't stable, and the rearrangement may not be the defect's own.", "The remaining notes are on the crystal's structure and ground state.", "The crystal lies 6 meV per atom above another structure of this formula, a measured one (COD 9008211) in space group P2_1/c."]}, "run_times": {"this_property": ["Our DFT code, r²SCAN single point (20 atoms, 24 k-points): 14 s on 4 vCPUs (AMD EPYC).", "Our DFT code, r²SCAN single point (20 atoms, 84 k-points): 11 s on 16 vCPUs (AMD EPYC).", "Our DFT code, r²SCAN single point with band energies, 4 runs (20 atoms): from 8 s (24 k-points, bands at 30 k-points) to 17 s (24 k-points, bands at 85 k-points) on 16 vCPUs (AMD EPYC), summing to 44 s.", "Our DFT code, HSE06 single point with band energies (20 atoms, 24 k-points, bands at 3 k-points): 2.2 min on 32 vCPUs (AMD EPYC).", "Our DFT code, r²SCAN DFPT Γ-point phonons, permittivity and Born charges with their ground state (20 atoms, 36 k-points, further k-points of its own for the field's response): 1.7 min on 16 vCPUs (AMD EPYC).", "pydefect, finite-size charge corrections, 33 runs: 2 to 3 s each on 4 vCPUs (Intel Xeon), summing to 68 s.", "Its runs, timed or not, include those on the perfect crystal, and any on an element, but not those behind its hull of competing phases."]}}